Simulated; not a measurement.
{"formula": "TaNb14Sb", "space_group": "P4/mmm", "property": "electric field gradients and quadrupole couplings", "method": {"name": "r²SCAN", "program": "dft", "known_error": "In our tests on 74 crystals, 83 quadrupole couplings of various elements lay typically 10% from the measured ones, and within 25% four times in five, though small ones can be far off."}, "notes": ["The gradients are for atoms at rest. Vzz is the tensor's principal value of largest size. A coupling is the size of eQVzz/h, for the isotope's tabulated quadrupole moment Q (Stone, IAEA, INDC(NDS)-0833, 2021). A site's number counts its element's sites in the structure's order.", "Spin–orbit coupling is left out, which can move the gradients at and beside Ta and Sb. In our tests it moved some heavy elements' by next to nothing, and Bi's in Bi₂Se₃ by over half."], "caution": "Some of these results are doubtful; see the notes after them.", "structure": {"cell": {"a": 6.634, "c": 6.641}, "sites": [["Ta", "1a", 0, 0, 0], ["Nb", "1b", 0, 0, 0.5], ["Nb", "1d", 0.5, 0.5, 0.5], ["Nb", "2e", 0, 0.5, 0.5], ["Nb", "2f", 0, 0.5, 0], ["Nb", "8r", 0.2456, 0.2456, 0.2552], ["Sb", "1c", 0.5, 0.5, 0]], "relaxed_in": "r²SCAN", "starting_structure": "a calculated one from the Alexandria database"}, "values": {"sites": {"Ta": {"Vzz_1e21_V_per_m2": -4.96, "asymmetry": 0.0, "isotope": "181Ta", "quadrupole_coupling_size_MHz": 380, "highest_NQR_line_MHz": 81.5}, "Nb1": {"Vzz_1e21_V_per_m2": null}, "Nb2": {"Vzz_1e21_V_per_m2": 10.5, "asymmetry": 0.0, "isotope": "93Nb", "quadrupole_coupling_size_MHz": 81.5, "highest_NQR_line_MHz": 13.6}, "Nb3": {"Vzz_1e21_V_per_m2": -1.87, "asymmetry": 0.33, "isotope": "93Nb", "quadrupole_coupling_size_MHz": 14.5, "highest_NQR_line_MHz": 2.39}, "Nb4": {"Vzz_1e21_V_per_m2": 10.8, "asymmetry": 0.09, "isotope": "93Nb", "quadrupole_coupling_size_MHz": 83.8, "highest_NQR_line_MHz": 14.0}, "Nb5": {"Vzz_1e21_V_per_m2": 3.72, "asymmetry": 0.23, "isotope": "93Nb", "quadrupole_coupling_size_MHz": 28.8, "highest_NQR_line_MHz": 4.77}, "Sb": {"Vzz_1e21_V_per_m2": -0.49, "asymmetry": 0.0, "Vzz_axis": "along c", "isotope": "121Sb", "quadrupole_coupling_size_MHz": 6.42, "highest_NQR_line_MHz": 1.93}}}, "ground_state": {"method": "r²SCAN", "program": "dft", "energy_above_hull_meV_per_atom": 48, "magnetic_order": "none"}, "notes_on_the_results": {"notes": ["In 10²¹ V/m², Vzz comes out as −0.33 (asymmetry 0.00) at Nb1. That isn't given as a value, since it changes much with the k-points.", "By Löwdin's projections, Sb's p orbital along the axis of Vzz holds 1.17 electrons, and the two across it 1.16 each on average. These counts move charge from anions to cations, so they compare only between sites with like neighbours, and to about 0.03 electron. In our tests an imbalance of under 0.2 electron followed the gradient poorly.", "At Ta, Nb2, Nb3, Nb4 and Nb5, a coarser mesh of k-points may change the gradient by up to a quarter, or by 0.04 × 10²¹ V/m² where it is small."]}, "run_times": {"this_property": ["r²SCAN single point with electric field gradients (16 atoms, 640 k-points): 9 s on 16 vCPUs (AMD EPYC).", "r²SCAN single point with electric field gradients (16 atoms, 320 k-points): 43 s on 4 vCPUs (Intel Xeon).", "r²SCAN single point (16 atoms, 686 k-points): 26 s on 16 vCPUs (Intel Xeon).", "Together these used 12 vCPU-minutes."]}}